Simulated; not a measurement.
{"formula": "La3Co2Ge2", "space_group": "Immm", "property": "relaxed structure and formation energy", "method": {"name": "r²SCAN", "program": "dft", "known_error": "On magnetic metals in our tests, it missed measured formation enthalpies by 0.08 eV per atom and volumes by 2% on average. Its competing phases and elements may have used any of our builds. Put on one zero, their energies agreed within 0.13 meV per atom in nine of ten, but about one magnetic run in fifty ended in another state."}, "notes": ["A learned potential took the relaxation's first steps, and DFT finished it. No distortion of lower symmetry was looked for, except any that an order of spins or orbitals brings, so the crystal may be unstable against one.", "The hull is built from a list of measured and predicted phases of these elements, in the same method. Most of those were relaxed by a learned potential and then loosely by DFT, which in a few left the potential's cell as it was.", "In our tests the cohesive energies of 22 transition metals missed by 0.4 eV per atom on average, and a compound carries its elements' errors in proportion.", "The states at the Fermi level are averaged over about 0.1 eV.", "A label such as La1 counts that element's sites, in the structure's order.", "The formation energy is relative to double hcp La, ferromagnetic fcc Co (lower in r²SCAN than its usual form) and diamond Ge.", "Our list of phases has no other structure of this formula, so none was compared.", "r²SCAN puts the magnetic metals Cr, Fe and Co too low in energy beside many of their compounds, so one that has been made can seem unstable, most of all where that element is among its competing phases. In our tests, the formation energies of CoSb, Co₂P, Zr₂Co, HfCo₂, FeGe, FeSi and Cr₃Si lay about 0.1 to 0.2 eV per atom above measured ones, but those of Pt's alloys with Cr or Fe (CrPt₃, FePt, FePt₃ and Fe₃Pt) lay about as far below.", "r²SCAN can give a metal moments that are too large, or that the real one lacks, and can choose the wrong order."], "structure": {"cell": {"a": 4.316, "b": 4.418, "c": 17.497}, "sites": [["La", "2a", 0, 0, 0], ["La", "4j", 0.5, 0, 0.1779], ["Co", "4i", 0, 0, 0.4357], ["Ge", "4j", 0.5, 0, 0.3675]], "relaxed_in": "r²SCAN", "before_relaxation": {"source": "a calculated one from the Alexandria database", "space_group": "Immm", "cell": {"a": 4.306, "b": 4.371, "c": 17.504}, "sites": [["La", "2a", 0, 0, 0], ["La", "4j", 0.5, 0, 0.1772], ["Co", "4i", 0, 0, 0.4357], ["Ge", "4j", 0.5, 0, 0.3664]]}}, "values": {"formation_energy_eV_per_atom": -0.525, "energy_above_hull_meV_per_atom": 131, "cohesive_energy_eV_per_atom": 4.67, "band_gap_eV": 0.0, "states_at_fermi_level_per_eV_per_atom": 0.67, "unenhanced_sommerfeld_coefficient_mJ_per_K2_per_mol_of_atoms": 1.58, "density_g_per_cm3": 6.77, "volume_Å3_per_atom": 23.83, "magnetic_order": "ferromagnetic", "kind_of_order_is_decided_in_this_method": true, "net_moment_μB_per_formula_unit": 2.18, "dimensions_of_bonding": 3, "is_polar": false, "nearest_neighbours_Å": {"Co–Co": 2.25, "Co–Ge": 2.47, "La–Co": 2.97, "La–Ge": 3.19}, "neighbours": {"La1": "4 Ge at 3.20 Å, 8 Co at 3.29 Å and 4 La at 3.79 Å", "La2": "2 Co at 2.97 Å, 5 Ge (4 at 3.19 and 1 at 3.32 Å) and 6 La (2 at 3.79 and 4 at 3.99 Å)", "Co": "1 Co at 2.25 Å, 2 Ge at 2.47 Å and 6 La (2 at 2.97 and 4 at 3.29 Å)", "Ge": "2 Co at 2.47 Å (122° apart) and 7 La (4 at 3.19, 2 at 3.20 and 1 at 3.32 Å)"}, "lowest_mixture_of_other_formulas": [{"formula": "La4Ge3", "space_group": "I-43d", "share_of_atoms": 0.667, "formation_energy_eV_per_atom": -0.974, "structure_is_by_analogy": true}, {"formula": "LaCo13", "space_group": "Fm-3c", "share_of_atoms": 0.2, "formation_energy_eV_per_atom": -0.012, "structure_is_from": "the Materials Project"}, {"formula": "LaCo3", "space_group": "R-3m", "share_of_atoms": 0.133, "formation_energy_eV_per_atom": -0.036, "structure_is_from": "Alexandria"}], "energy_above_that_mixture_meV_per_atom": 131}, "notes_on_the_results": {"notes": ["The relaxed crystal is itself among the listed phases, one from Alexandria."]}, "run_times": {"relaxation_and_ground_state": ["The learned potential PET-OMat, first guess at the structure, which DFT may not use (7 atoms): 11 s on 4 vCPUs (AMD EPYC).", "r²SCAN single point, 8 runs (7 atoms): from 11 s (64 k-points, spin-polarised) to 35 s (243 k-points, spin-polarised, light settings) on 4 vCPUs (AMD EPYC), summing to 3.2 min.", "r²SCAN single point, 14 runs (spin-polarised): from 13 s (7 atoms, 480 k-points, light settings) to 39 s (28 atoms, 120 k-points, light settings) on 16 vCPUs (AMD EPYC), summing to 5.2 min.", "r²SCAN relaxation, 3 runs (spin-polarised): from 18 s (7 atoms, 243 k-points, 6 steps) to 89 s (28 atoms, 144 k-points, 4 steps) on 16 vCPUs (AMD EPYC), summing to 2.3 min.", "r²SCAN single point with band energies (7 atoms, 576 k-points, bands at 238 k-points, spin-polarised): 14 s on 16 vCPUs (AMD EPYC).", "Together these used 2.3 vCPU-hours."]}}